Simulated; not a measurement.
{"defect": "a dangling bond on O, backed by two Al", "passivant": "F in place of the O", "place": "2.1 Å into the amorphous Al₂O₃ from interface 2, monolayer MoS₂ over amorphous Al₂O₃", "stack": "amorphous Al₂O₃ on monolayer MoS₂", "series": ["one dangling bond's passivants (at H208, a dangling bond on O, backed by two Al) in a stack of amorphous Al₂O₃ on monolayer MoS₂, by the passivant", "F in place of the O on the dangling bonds in a stack of amorphous Al₂O₃ on monolayer MoS₂"], "model": "The clean cell has 210 atoms and is 12.7 × 11.0 Å in the plane. It repeats 6 Å of monolayer MoS₂ and 13 Å of amorphous Al₂O₃, with no vacuum. The periodic stack alternates unstrained monolayer MoS₂ with amorphous Al₂O₃, whose outermost O atoms are 11 Å apart, across van der Waals gaps. The oxide's faces have 2.9 hydroxyl groups per nm². The oxide was melted and quenched alone, between flat walls, on the learned potential NEP89, and then annealed on the learned potential PET-MAD, while a restraint kept the film from polarising along the normal. This one was chosen from 8 that r²SCAN+rVV10 relaxed, by their energies, gaps, built-in fields and odd coordinations. r²SCAN+rVV10 aged it by keeping whichever of 168 local disturbances lowered it, and relaxed its atoms and its period. It is one model of many possible local structures. The disorder of so small a cell leaves a built-in field of about 0.4 V/nm in the film, in HSE06, which shifts its levels with depth.", "method": "Plane-wave PAW DFT in our DFT code, with waves that fade out about a cutoff of 510 eV and end at 561, the one k-point (¼, ¼, ¼) and 0.01 eV of Gaussian smearing. The meta-GGA r²SCAN and the screened hybrid HSE06 each relaxed all the atoms, at a fixed lattice. In this stack r²SCAN has rVV10 and HSE06 has D3(BJ), and the others have no dispersion. In the model that corrects for periodic images, the sheet has its bulk crystal's permittivities over one layer's spacing, and a further 0.6 Å of vacuum, with smoothed edges, parts it from the insulator on each side. That width was fitted to the far atoms' potentials in 58 charged states of such stacks with glasses, and in five with h-BN. The learned potential PET-MAD, which knows no charge, relaxed 11 starts of the bare defect and 13 with the passivant, and proposed their forms. Rough neutral single points, and then the relaxed states' orbitals, suggested which charges could be stable with the Fermi level between about -1.1 and 3.7 eV on HSE06's scale below. No charge past ±4 was tried, nor past ±2 in a cell that differs from the clean one only by an O atom or an added H. r²SCAN relaxed the likeliest forms, and any that were built by rule, with the charge +4, +2, +1, 0 or −1 when bare and 0 with the passivant. HSE06 relaxed the lowest of them, and further starts. Each charge's lowest state was then solved again with a free spin and a search for lower electronic states. A charge counts only if it stays at the defect, and its periodic images are removed by this study's own solution of Komsa and Pasquarello's model for layered dielectrics. The single points are only of the charges that HSE06 holds. So small a cell can't show a shallow level. A layer's band edges are calculated apart, in the same functional on a k-mesh, and lined up by the potential at its inner atoms. They are the bulk material's, and lack a thin layer's confinement, though a monolayer's are those of the lone sheet. A crystal's have r²SCAN's shift from spin–orbit coupling, which nothing else has, and a glass's lie in the tails of its bands. No energy has vibrations or temperature.", "known_errors": "Against 10 measured activation energies of H₂'s reaction with dangling bonds and of the H's loss, with zero-point terms, HSE06 was 0.35 eV off on average (16% of their size). That missed our marks, but beat predicting no change between like cases. The others' mean misses were: HISS 0.36 eV (17%), r²SCAN 0.39 eV (18%). At the Si and Ge of a channel, its barriers counted from H₂ in the gas were on average 0.33 eV too low (21%), and its energies to free an H atom 0.48 eV too high (18%). Some of the measured barriers count from H₂ dissolved in the oxide, which could move that first error by 0.1 eV (6%) either way. Those are all in Si, SiGe, SiC or SiO₂, and no other material's, passivant's or step's energy was checked. r²SCAN's anharmonic X–H stretches were on average 2.6% from 12 measured ones, some of them on free surfaces. That failed our check, as it did no better between like cases than predicting no change. Against 10 measured levels of dangling bonds at Si and SiC under SiO₂, HSE06 was 0.58 eV off on average (28% of the gap). That failed our check, as it did no better between like cases than predicting no change. On Si its +1/0 levels were on average 0.31 eV too low (28%), and its 0/−1 levels 0.13 eV too high (12%). On SiC those of a C adatom over a second-layer C, which may not be the measured centre, were 2.01 eV too high (62%). Against 46 measured levels of main-group defects in bulk crystals, placed in the middle of such stacks' channels, HSE06 gave a value for 43, and was 0.13 eV off on average (7% of the gap). That missed our marks, but beat predicting no change between like cases. Against 24 measured levels of transition metals placed likewise, HSE06 was 0.18 eV off on average (13% of the gap). That passed our check. Against 9 measured levels in insulators, which are less surely assigned, HSE06 gave a value for 7, and was 0.54 eV off on average (8% of the insulator's calculated gap), mostly too low. That missed our marks, but beat predicting no change between like cases. Against 36 measured valence offsets at insulators, HSE06 was 0.73 eV off on average (36% of their size), mostly too low. That missed our marks, but beat predicting no change between like cases. HSE06's isotropic hyperfine couplings were a median of 22% from 9 measured ones. That missed our marks, but beat predicting no change between like cases. This stack's HSE06 barrier for holes from MoS₂ into amorphous Al₂O₃, as a mean over its interfaces, is 2.48 eV (75%) under one laboratory's measurement, which was probably on sapphire. A 4×4 k-mesh moved r²SCAN's formation energies of seven defects by up to 0.03 eV (about 1%) in a stack on Si that is 12 Å wide, and a Si vacancy's by 0.18 eV (about 5%) in one of 11 Å. The search for forms had one round unless the method says two, and it can miss a lower one, above all in a glass. After one round, a harder search put some charge over 0.1 eV lower in r²SCAN in 18 of 70 random defects, by 0.55 eV on average (19% of those formation energies) and up to 1.3. After two, a third round did so in 8 of 50 others, by 0.47 eV on average (23% of those formation energies) and up to 1.0. A state with fewer than two unpaired electrons had our DFT code's light search for lower electronic states, and its standard one lowered none of 180 such states. In 139 defects, VASP's r²SCAN levels on the same structures differed by 0.02 eV on average (0.8% of the first layer's HSE06 gap). In 73 cases drawn at random, a wider search from another seed found a passivated form over 0.1 eV lower in r²SCAN for 21, by up to 3.44 eV (74% of its binding energy). In 69 cases, VASP's r²SCAN binding energy on the same structures differed by 0.03 eV on average (0.5%).", "notes": ["Bare: The defect may have further levels in its own layer's wider gap, since a charge whose orbital lies in the bands of monolayer MoS₂ can't be kept on it here.", "With the passivant: No other charge was run, as no form had an orbital at the defect that could take one in that range. This cell can't show a shallow level.", "With the passivant: The defect may have further levels in its own layer's wider gap, since a charge whose orbital lies in the bands of monolayer MoS₂ can't be kept on it here."], "conventions": "Edges, levels and orbitals count from each functional's own valence edge of monolayer MoS₂, where that layer comes nearest to the bare defect. A built-in field makes that edge vary with depth, which moves any energy that changes the charge. A binding energy is what it takes to remove the passivant, and a reaction energy is negative where passivation gives energy off. An energy at an edge or at mid-gap has the Fermi level there in monolayer MoS₂, and each defect in its lowest held charge. Atoms keep their numbers in the clean stack, added ones follow those, and z runs across the layers. Each near atom is at its periodic image nearest the defect, so a bond may cross the cell's edge. An IAO charge is an atom's charge in our DFT code's intrinsic atomic orbitals.", "band_edges_eV": {"HSE06": {"monolayer MoS₂": {"valence": 0.0, "conduction": 2.12}, "amorphous Al₂O₃": {"valence": -1.03, "conduction": 4.4}}, "HISS": {"monolayer MoS₂": {"valence": 0.0, "conduction": 2.14}, "amorphous Al₂O₃": {"valence": -1.56, "conduction": 4.94}}, "TASK": {"monolayer MoS₂": {"valence": 0.0, "conduction": 1.76}, "amorphous Al₂O₃": {"valence": -0.5, "conduction": 5.62}}, "r²SCAN": {"monolayer MoS₂": {"valence": 0.0, "conduction": 1.73}, "amorphous Al₂O₃": {"valence": -0.55, "conduction": 3.75}}}, "reaction_energy_at_mid-gap_eV": {"exchanging atoms with F₂ molecules and O₂ molecules": {"HSE06": -3.05, "HISS": -3.3, "r²SCAN": -2.75}}, "effect on the gap of monolayer MoS₂": {"bare, it has a deep level in the gap; with the passivant, it is neutral across the gap": ["HSE06", "HISS"], "bare, it has the charge −1 across the gap, as a fixed charge or an ionised acceptor; with the passivant, it is neutral across the gap": ["r²SCAN"]}, "lowest_held_charges_as_the_Fermi_level_rises_through_that_gap": {"bare": {"HSE06": ["0", "−1"], "HISS": ["0", "−1"], "TASK": ["−1"], "r²SCAN": ["−1"]}, "passivated": {"HSE06": ["0"], "HISS": ["0"], "r²SCAN": ["0"]}}, "charge_transition_levels_eV": {"bare": {"0/−1": {"HSE06": 0.22, "HISS": 0.42, "TASK": -0.31}}, "passivated": "No deep level was found."}, "agreement_of_the_functionals": {"all_give_the_reaction_with_the_elements_one_sign": true, "all_give_one_effect_on_the_gap": false}, "bare_at_mid-gap_in_HSE06": [{"charge": "−1", "net_spin_moment_mu_B": 0, "atoms": [{"atom": "O164", "bonds_angstrom": {"Al92": 1.72, "Al68": 1.81}, "bond_angles_degrees": [91.6], "iao_charge": -0.97, "iao_charge_in_the_clean_stack": -0.81}], "largest_move_of_a_host_atom_angstrom": {"within 5 Å": 1.57, "beyond": 0.16}, "localised_orbitals": [{"eV": -0.36, "spin": "both", "filling": 1.0, "share_on_the_near_atoms": 0.86, "largest_shares": {"O164": 0.61, "O179": 0.13}}], "included_correction_for_periodic_images_eV": 0.11}], "passivated_in_HSE06": [{"charge": "0", "net_spin_moment_mu_B": 0, "atoms": [{"atom": "F211", "bonds_angstrom": {"Al92": 1.68}, "iao_charge": -0.59}, {"atom": "Al100", "bonds_angstrom": {"O170": 1.735, "O166": 1.739, "O157": 1.743, "O112": 2.086}, "bond_angles_degrees": [83.0, 86.9, 109.8, 110.4, 122.2, 137.8], "iao_charge": 1.37, "iao_charge_in_the_clean_stack": 1.35}, {"atom": "O145", "bonds_angstrom": {"Al68": 1.81, "Al75": 1.815, "Al78": 1.924}, "bond_angles_degrees": [95.6, 109.7, 140.5], "iao_charge": -0.87, "iao_charge_in_the_clean_stack": -0.83}], "new_bonds_angstrom": {"Al92–F211": 1.68, "Al99–O135": 2.11}, "broken_bonds_angstrom": {"Al100–O145": 2.76}, "largest_move_of_a_host_atom_angstrom": {"within 5 Å": 1.13, "beyond": 0.43}, "included_correction_for_periodic_images_eV": -0.01, "near_atoms_angstrom": {"F211": [0.0, 0.0, 0.0], "Al92": [-0.79, 0.84, -1.22], "H207": [1.71, -0.95, 0.71], "O179": [-0.71, -0.17, -2.65], "O161": [-2.52, 0.85, -0.94], "O142": [0.14, 2.21, -1.83], "O132": [2.67, -0.93, 0.71], "Al68": [-0.77, -1.92, -2.33], "O180": [2.5, 0.66, -1.81], "S31": [-0.47, 1.03, 3.17], "Al69": [3.37, 0.18, -0.37], "O157": [0.14, -3.19, -1.36], "O189": [-2.46, -1.94, -1.7], "S16": [1.09, -1.73, 3.17], "Al62": [2.23, -0.64, -3.02], "H209": [3.14, 1.75, 1.36], "O133": [1.01, -1.88, -3.22], "O145": [-1.42, -2.68, -3.84], "Al100": [-0.42, -4.63, -2.17], "O166": [0.39, 4.96, -1.53], "Al78": [-3.27, -2.38, -3.42], "Al75": [-0.23, -2.46, -5.19], "O112": [1.3, -4.5, -3.35], "O170": [-2.1, -4.98, -2.38]}}], "run_times": ["r²SCAN relaxation in our DFT code, 9 runs (209 to 210 atoms): 71 to 779 s each on 16 vCPUs (AMD EPYC, AMD EPYC 9755, Intel Xeon, Intel Xeon 6975P-C).", "search of the defect's forms with the learned potential PET-MAD, 2 runs (209 atoms): 269 to 412 s each on 16 vCPUs (Intel Xeon).", "r²SCAN single point with a search for lower states in our DFT code, 2 runs (209 to 210 atoms): 210 to 648 s each on 16 vCPUs (AMD EPYC, Intel Xeon).", "r²SCAN rough single points on the proposed forms in our DFT code, 3 runs (209 atoms): 46 to 211 s each on 16 vCPUs (AMD EPYC, Intel Xeon 6975P-C).", "HSE06 relaxation in our DFT code, 4 runs (209 to 210 atoms): 489 to 3,273 s each on 16 vCPUs (AMD EPYC, Intel Xeon).", "HSE06 single point with a search for lower states in our DFT code (210 atoms): 40 s on one H200.", "HSE06 single point with a search for lower states in our DFT code, 2 runs (209 atoms): 1,178 to 1,799 s each on 16 vCPUs (AMD EPYC, Intel Xeon).", "HISS single point with a search for lower states in our DFT code, 2 runs (209 atoms): 1,481 to 2,567 s each on 16 vCPUs (Intel Xeon).", "HISS single point with a search for lower states in our DFT code (210 atoms): 93 s on one H200.", "TASK single point with a search for lower states in our DFT code, 3 runs (209 to 210 atoms): 315 to 821 s each on 16 vCPUs (AMD EPYC, Intel Xeon).", "r²SCAN relaxation in our DFT code, 4 runs (209 to 210 atoms): 13 to 16 s each on one H100.", "r²SCAN single point with a search for lower states in our DFT code (209 atoms): 18 s on one H100.", "HSE06 relaxation in our DFT code (209 atoms): 21 s on one H100.", "HSE06 single point with a search for lower states in our DFT code (209 atoms): 35 s on one H100.", "HISS single point with a search for lower states in our DFT code (209 atoms): 58 s on one H100."]}